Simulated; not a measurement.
{"capacitor": "A film of wurtzite Al₀.₆₇Sc₀.₃₃N (0001), 8 cation planes thick, at the polar bulk's lattice, between Mo(110) electrodes, with Nb in place of the metal of the electrode's first plane at the top face", "model": "It's a periodic stack at 0 K, which starts as one domain with abrupt, coherent interfaces, though the search may move their outermost anions. One slab of the electrode joins the film's top to the next image's bottom, which shorts the capacitor. The cell's area is 82.9 Å², each plane has 9 of the film's cations, and the electrodes are strained onto it. The alloy is one ordered arrangement, with the same composition in every layer, and its rarer cations in zigzag chains of neighbours across the film, so its gap can differ from a random alloy's. Unless a change is named, the film starts stoichiometric, in whole bilayers. Polarisation is counted from the flat, layered form's, so it points to the metal-polar face.", "method": "Plane-wave PAW DFT in VASP 6.6.1 at 520 eV, with 3 irreducible k-points, Gaussian smearing of 0.15 eV and no spin. For each face the learned potential PET-MAD proposed structures, from a basin-hopping search of the registry and the outermost atoms' places, at one orientation of the electrode. Where it found several low ones, they were ranked by three DFT steps each, in a film of 6 cation planes whose middle was held as in the bulk. The whole stack's atoms and its third cell vector were then relaxed in r²SCAN+rVV10, with PET-MAD proposing the steps. Every other method is a single point on that structure. A barrier is the distance from the Fermi level to the film's band edge, extrapolated to its outermost cations along the straight line of the electrostatic potential at its middle's atoms, whose slope is the field. In a polar (001) fluorite that line is fitted with a tail from each face, which falls to 31% a plane, so its field is the one that the middle would have without the faces' distortions. r²SCAN+rVV10's edges are those of a crystal that repeats the film's middle, on a Γ-centred mesh and without spin–orbit coupling. Each other method's edges are those, moved by its difference from r²SCAN+rVV10 in the bulk. r²SCAN+rVV10, PBEsol, LDA and RPBE, whose gaps are too small, are each self-consistent in the whole stack, as is TASK, whose gap is wider. The values with HSE06's edges keep r²SCAN+rVV10's potential and Fermi level in the stack. The polarisation is the Berry phase of the crystal that repeats the middle, and the displacement field adds the electrons' response to the film's field, by PBEsol's optical permittivity. A layer's offset is null where it lacks a fifth or more of the bulk's anions. A contact is a pair within 1.2 times the sum of its covalent radii, and isn't a bond where anions lie between two metals.", "known_errors": "These ideal interfaces miss our marks against measured ones, which are rough, oxidised and full of defects. Our 52 barriers with HSE06's edges are a mean of 0.6 eV (28%) off, counting three that we couldn't calculate as wholly wrong, and their changes between electrodes 0.47 eV (94%), with 71% of signs right. In GaN the Fermi level always came out too near the valence band, by up to 1.2 eV. In our own tests, HSE06 in the whole stack differed from its edges alone by a mean of 0.15 eV, and by up to 0.7 (25%). An electrode twice as thick moved two stacks' barriers by up to 0.07 eV (3%), and Quantum ESPRESSO matched VASP's PBEsol barriers to a mean of 0.01 eV (under 1%). The barriers' changes on switching also miss our mark. Eight are a mean of 0.7 eV (130%) from measured ones, which is worse than guessing no change. SrRuO₃'s screening length on BaTiO₃ is 2.1 and 3.4 times two measured ones. An electrode twice as thick moved two stacks' changes by 0.05 eV (14 and 10%). The four built-in voltages that we checked against measurements were a mean of 1.3 V (about 190%) off, and two had the wrong sign. These energies have no measured values to be checked against. Faces of nearly the same energy can have very different barriers, and the search can miss a lower one. Between HfO₂, Hf₀.₅Zr₀.₅O₂ and ZrO₂ on one electrode, beyond the usual shift between those films, 30% of the barriers differed by over 0.25 eV (14% of their mean), and the worst by 2.5 eV, which can reverse the change on switching. So such a difference may come from the face that was found, and not from the film or electrode.", "numerical_checks": {"polarised_upwards": "The relaxation took 7 DFT points, and left a largest force of 0.024 eV/Å. A single point with spin ended with no moment over 0.05 µB. A finer k-mesh moves PBEsol's barriers by up to 0.016 eV (0.6% of its gap), and the voltage across the film from 0.284 to 0.304 V (by 7%).", "polarised_downwards": "The relaxation took 5 DFT points, and left a largest force of 0.013 eV/Å. A single point with spin ended with no moment over 0.05 µB. A finer k-mesh moves PBEsol's barriers by up to 0.012 eV (0.4% of its gap), and the voltage across the film from -0.695 to -0.696 V (by 0%)."}, "the_film's_bulk": {"lattice": "stress-free", "atoms_in_its_cell": 12, "that_cell's_r²SCAN+rVV10_edges_A": [5.636, 5.657, 4.96], "angles_deg": [90.0, 90.0, 119.9], "gaps_eV": {"r²SCAN+rVV10": 3.28, "PBEsol": 2.8, "LDA": 2.75, "RPBE": 2.94, "TASK": 3.93, "HSE06": 4.2}, "the_polar_phase's_r²SCAN+rVV10_polarisation_across_the_film_uC_per_cm2": 106.3, "its_PBEsol_optical_permittivity": 5.7}, "the_electrodes": {"crystal": "bcc Mo", "face": "Mo(110)", "r²SCAN+rVV10_bulk_a_b_c_A": [3.14, 3.14, 3.14], "principal_strains_to_fit_the_film_percent": [3.6, -4.3], "atomic_planes": 5, "atoms_in_its_first_plane": {"Mo": 12}}, "on_switching": {"about": "Each polarity has its own lowest interfaces, so these include any change in their bonding or registry, which a real electrode may not follow. The effective screening length is ε₀ times the barrier's change over the displacement field's, and is negative where that bonding outweighs the imperfect screening.", "the_bottom_electrode": {"electron_barrier_with_the_polarisation_pointing_away_less_towards_it_eV": {"r²SCAN+rVV10": -0.41, "PBEsol": -0.38, "LDA": -0.37, "RPBE": -0.39, "TASK": -0.43, "the_methods_agree_in_sign": "yes", "PBEsol_on_a_finer_k-mesh": -0.38}, "r²SCAN+rVV10_effective_screening_length_A": -0.016}, "the_top_electrode": {"electron_barrier_with_the_polarisation_pointing_away_less_towards_it_eV": {"r²SCAN+rVV10": -0.69, "PBEsol": -0.6, "LDA": -0.57, "RPBE": -0.63, "TASK": -0.77, "the_methods_agree_in_sign": "yes", "PBEsol_on_a_finer_k-mesh": -0.62}, "r²SCAN+rVV10_effective_screening_length_A": -0.027}, "built-in_voltage_as_the_top's_electron_barrier_less_the_bottom's_interpolated_to_no_displacement_field_V": {"r²SCAN+rVV10": -0.22, "PBEsol": -0.2, "LDA": -0.2, "RPBE": -0.2, "TASK": -0.26, "the_methods_agree_in_sign": "yes"}, "mean_of_the_two_electron_barriers_upwards_less_downwards_eV": {"r²SCAN+rVV10": 0.14, "PBEsol": 0.11, "LDA": 0.1, "RPBE": 0.12, "TASK": 0.17, "the_methods_agree_in_sign": "yes"}, "energy_polarised_upwards_less_downwards_J_per_m2": {"r²SCAN+rVV10": 0.44, "PBEsol": 0.39, "LDA": 0.39, "RPBE": 0.37, "the_methods_agree_in_sign": "yes", "PBEsol_on_a_finer_k-mesh": 0.41}, "r²SCAN+rVV10_voltage_on_the_top_electrode_that_would_make_both_equally_stable_to_first_order_V": -0.2}, "what_the_change_does": {"about": "These are against the same capacitor with no change. The changed face was searched afresh, so they include any change in its reconstruction or registry, which can outweigh a small change's own effect.", "without_the_change": "It stays polar, with 103% of the bulk's polarisation across its middle.", "polarised_upwards": {"outcome": "It stays polar, with 102% of the bulk's polarisation across its middle.", "shift_of_the_top's_electron_barrier_eV": {"r²SCAN+rVV10": -0.06, "PBEsol": -0.07, "LDA": -0.07, "RPBE": -0.06, "TASK": -0.07, "the_methods_agree_in_sign": "yes"}}, "polarised_downwards": {"outcome": "It stays polar, with 104% of the bulk's polarisation across its middle.", "shift_of_the_top's_electron_barrier_eV": {"r²SCAN+rVV10": -0.38, "PBEsol": -0.32, "LDA": -0.32, "RPBE": -0.33, "TASK": -0.44, "the_methods_agree_in_sign": "yes"}}}, "polarised_upwards": {"outcome": "It stays polar, with 102% of the bulk's polarisation across its middle.", "between_the_outermost_cation_planes_A": 17.42, "barriers_at_the_bottom_and_top_eV": {"HSE06's edges on r²SCAN+rVV10's line-up": {"for_electrons": [1.39, 1.71], "for_holes": [2.86, 2.54]}, "r²SCAN+rVV10": {"for_electrons": [1.05, 1.37], "for_holes": [2.28, 1.97]}, "PBEsol": {"for_electrons": [0.82, 1.1], "for_holes": [2.04, 1.75]}, "LDA": {"for_electrons": [0.78, 1.04], "for_holes": [2.02, 1.76]}, "RPBE": {"for_electrons": [0.91, 1.21], "for_holes": [2.08, 1.78]}, "TASK": {"for_electrons": [1.38, 1.71], "for_holes": [2.6, 2.27]}, "PBEsol_on_a_finer_k-mesh": {"for_electrons": [0.81, 1.12], "for_holes": [2.04, 1.74]}}, "upward_field_in_the_film_MV_per_cm": {"r²SCAN+rVV10": 1.8, "PBEsol": 1.6, "LDA": 1.5, "RPBE": 1.7, "TASK": 1.9}, "r²SCAN+rVV10_in_the_middle": {"upward_polarisation_of_its_structure_at_no_field_uC_per_cm2": 108.5, "upward_displacement_field_uC_per_cm2": 109.4, "strain_across_the_film_percent": 0.3}, "r²SCAN+rVV10_cation_planes_from_the_bottom": {"height_A": [0.0, 2.48, 4.96, 7.45, 9.94, 12.43, 14.9, 17.42], "cations'_offset_above_their_layer's_anions_A": [0.54, 0.51, 0.51, 0.52, 0.52, 0.51, 0.51, 0.55], "that_offset_in_the_bulk_A": [0.5, 0.5, 0.5, 0.5, 0.5, 0.5, 0.5, 0.5], "states_at_the_Fermi_level_per_eV_and_cation": [0.041, 0.0043, 0.00057, 7.7e-05, 0.0002, 0.001, 0.0085, 0.059], "cations'_mean_Bader_charge_e": [2.18, 2.23, 2.23, 2.22, 2.22, 2.22, 2.22, 1.9]}, "r²SCAN+rVV10_interfaces": {"bottom": {"outermost_cations_to_the_electrode's_first_plane_A": 2.55, "that_plane's_buckling_A": 0.29, "outermost_non-metals'_heights_beyond_those_cations_A": {"N": [0.19, 0.2, 0.34, 0.44, 0.64, 0.68, 0.68, 0.84, 0.86]}, "contacts_from_the_film_to_the_electrode": [{"pair": "N–Mo", "per_nm2": 19.3, "shortest_and_mean_A": [2.06, 2.32]}, {"pair": "Al–Mo", "per_nm2": 13.3, "shortest_and_mean_A": [2.66, 2.92]}, {"pair": "Sc–Mo", "per_nm2": 15.7, "shortest_and_mean_A": [2.75, 3.28]}], "Bader_charge_of_the_electrode's_nearer_half_e_per_nm2": 3.39, "outermost_non-metals'_mean_Bader_charges_e": {"N": -2.01}, "search": "PET-MAD relaxed 192 structures, and DFT tried 4. In J/m² over the chosen one they had 0.00, 0.31, 0.23, 0.30 in r²SCAN+rVV10, roughly, and 0.00, 0.25, 0.29, 0.30 on PET-MAD."}, "top": {"outermost_cations_to_the_electrode's_first_plane_A": 2.77, "that_plane's_buckling_A": 0.46, "outermost_non-metals'_heights_beyond_those_cations_A": {"N": [-0.6, -0.59, -0.58, -0.58, -0.57, -0.56, -0.54, -0.52, -0.4]}, "contacts_from_the_film_to_the_electrode": [{"pair": "Al–Nb", "per_nm2": 14.5, "shortest_and_mean_A": [2.91, 3.06]}, {"pair": "Sc–Nb", "per_nm2": 16.9, "shortest_and_mean_A": [2.98, 3.61]}], "Bader_charge_of_the_electrode's_nearer_half_e_per_nm2": -1.59, "outermost_non-metals'_mean_Bader_charges_e": {"N": -2.23}, "search": "PET-MAD relaxed 192 structures, and DFT tried 4. In J/m² over the chosen one they had 0.00, 0.25, 0.18, 0.19 in r²SCAN+rVV10, roughly, and 0.00, 0.13, 0.15, 0.17 on PET-MAD."}}, "r²SCAN+rVV10_structure": {"formula": "Sc24N72Al48Nb12Mo48", "cell_A": [[5.636, 0.0, 0.0], [-2.818, 14.715, 0.0], [1.601, -2.801, 31.719]], "only_these_atoms_are_printed": "those from 0.7 Å inside the outermost cations' planes to 3.7 Å outside", "atoms_x_y_z_A": "Mo -0.52 10.34 -2.70; Mo 4.49 0.41 -2.67; Mo 1.89 7.60 -2.62; Mo 3.91 5.16 -2.60; Mo 0.77 12.57 -2.58; Mo 0.11 2.66 -2.54; Mo 1.73 0.11 -2.52; Mo 2.76 2.79 -2.50; Mo 0.83 5.28 -2.50; Mo -1.05 7.87 -2.49; Mo -2.25 12.56 -2.45; Mo 2.30 9.89 -2.41; N -0.88 11.63 -0.86; N 4.45 1.85 -0.84; N 1.59 3.00 -0.68; N 1.93 12.91 -0.68; N 1.74 6.64 -0.64; N -0.98 7.98 -0.44; N -0.87 4.92 -0.34; N 2.16 9.82 -0.20; N -0.79 14.67 -0.19; Sc 5.60 0.06 -0.08; Sc 0.05 9.75 -0.08; Sc 2.67 4.84 -0.05; Al 0.11 13.04 0.00; Al 2.75 1.63 0.01; Al -0.13 3.24 0.04; Al 2.86 8.08 0.04; Al 2.97 11.48 0.04; Al 0.00 6.53 0.08; N 0.20 6.66 16.82; N 2.99 7.98 16.83; N 0.08 3.09 16.84; N 0.11 12.92 16.84; N 2.86 1.74 16.85; N 2.95 11.59 16.86; N 2.64 14.70 16.88; N 2.73 4.85 16.90; N -0.09 9.80 17.02; Sc -0.85 4.90 17.31; Sc -0.94 14.68 17.41; Al 4.66 1.62 17.42; Sc 2.01 9.77 17.42; Al 1.86 3.24 17.43; Al 1.99 6.50 17.43; Al 1.90 13.05 17.44; Al -0.84 8.11 17.45; Al -0.90 11.47 17.47; Nb -0.43 9.77 19.94; Nb 1.59 14.68 20.11; Nb 0.52 12.25 20.12; Nb -2.29 12.21 20.13; Nb 3.31 4.85 20.14; Nb 2.54 2.35 20.18; Nb -0.30 2.44 20.19; Nb 4.18 7.34 20.19; Nb 1.35 7.36 20.25; Nb 0.51 4.90 20.27; Nb 2.39 9.76 20.37; Nb -1.25 14.66 20.40"}}, "polarised_downwards": {"outcome": "It stays polar, with 104% of the bulk's polarisation across its middle.", "between_the_outermost_cation_planes_A": 17.46, "barriers_at_the_bottom_and_top_eV": {"HSE06's edges on r²SCAN+rVV10's line-up": {"for_electrons": [1.8, 1.02], "for_holes": [2.47, 3.25]}, "r²SCAN+rVV10": {"for_electrons": [1.46, 0.68], "for_holes": [1.9, 2.68]}, "PBEsol": {"for_electrons": [1.2, 0.5], "for_holes": [1.68, 2.37]}, "LDA": {"for_electrons": [1.15, 0.47], "for_holes": [1.68, 2.35]}, "RPBE": {"for_electrons": [1.3, 0.59], "for_holes": [1.71, 2.43]}, "TASK": {"for_electrons": [1.81, 0.95], "for_holes": [2.2, 3.06]}, "PBEsol_on_a_finer_k-mesh": {"for_electrons": [1.19, 0.49], "for_holes": [1.69, 2.38]}}, "upward_field_in_the_film_MV_per_cm": {"r²SCAN+rVV10": -4.5, "PBEsol": -4.0, "LDA": -3.9, "RPBE": -4.1, "TASK": -4.9}, "r²SCAN+rVV10_in_the_middle": {"upward_polarisation_of_its_structure_at_no_field_uC_per_cm2": -110.7, "upward_displacement_field_uC_per_cm2": -112.9, "strain_across_the_film_percent": 0.5}, "r²SCAN+rVV10_cation_planes_from_the_bottom": {"height_A": [0.0, 2.52, 5.01, 7.5, 9.99, 12.49, 14.98, 17.46], "cations'_offset_above_their_layer's_anions_A": [-0.56, -0.53, -0.53, -0.53, -0.53, -0.52, -0.52, -0.59], "that_offset_in_the_bulk_A": [-0.5, -0.5, -0.5, -0.5, -0.5, -0.5, -0.5, -0.5], "states_at_the_Fermi_level_per_eV_and_cation": [0.058, 0.012, 0.0014, 0.00029, 0.00013, 0.00087, 0.0062, 0.051], "cations'_mean_Bader_charge_e": [2.03, 2.22, 2.22, 2.22, 2.22, 2.23, 2.22, 2.17]}, "r²SCAN+rVV10_interfaces": {"bottom": {"outermost_cations_to_the_electrode's_first_plane_A": 2.58, "that_plane's_buckling_A": 0.37, "outermost_non-metals'_heights_beyond_those_cations_A": {"N": [-0.65, -0.62, -0.62, -0.61, -0.59, -0.59, -0.55, -0.41, -0.36]}, "contacts_from_the_film_to_the_electrode": [{"pair": "Sc–Mo", "per_nm2": 15.7, "shortest_and_mean_A": [2.76, 3.41]}, {"pair": "Al–Mo", "per_nm2": 19.3, "shortest_and_mean_A": [2.76, 2.99]}], "Bader_charge_of_the_electrode's_nearer_half_e_per_nm2": -3.26, "outermost_non-metals'_mean_Bader_charges_e": {"N": -2.21}, "search": "PET-MAD relaxed 192 structures, and DFT tried 4. In J/m² over the chosen one they had 0.00, 0.04, 0.25, 0.27 in r²SCAN+rVV10, roughly, and 0.00, 0.20, 0.25, 0.26 on PET-MAD."}, "top": {"outermost_cations_to_the_electrode's_first_plane_A": 2.61, "that_plane's_buckling_A": 0.43, "outermost_non-metals'_heights_beyond_those_cations_A": {"N": [0.23, 0.24, 0.45, 0.49, 0.61, 0.78, 0.8, 0.81, 0.85]}, "contacts_from_the_film_to_the_electrode": [{"pair": "N–Nb", "per_nm2": 22.9, "shortest_and_mean_A": [2.15, 2.42]}, {"pair": "Al–Nb", "per_nm2": 18.1, "shortest_and_mean_A": [2.76, 3.05]}, {"pair": "Sc–Nb", "per_nm2": 15.7, "shortest_and_mean_A": [2.81, 3.36]}], "Bader_charge_of_the_electrode's_nearer_half_e_per_nm2": 4.71, "outermost_non-metals'_mean_Bader_charges_e": {"N": -2.11}, "search": "PET-MAD relaxed 192 structures, and DFT tried 2. In J/m² over the chosen one they had 0.00, 0.27 in r²SCAN+rVV10, roughly, and 0.00, 0.22 on PET-MAD."}}, "r²SCAN+rVV10_structure": {"formula": "Sc24N72Al48Mo48Nb12", "cell_A": [[5.636, 0.0, 0.0], [-2.818, 14.715, 0.0], [0.279, -7.516, 31.615]], "only_these_atoms_are_printed": "those from 0.7 Å inside the outermost cations' planes to 3.7 Å outside", "atoms_x_y_z_A": "Mo 3.63 9.85 -2.74; Mo 2.71 0.02 -2.72; Mo 0.80 2.52 -2.67; Mo 1.80 4.91 -2.67; Mo 3.62 2.42 -2.62; Mo -0.98 12.26 -2.61; Mo 4.52 4.86 -2.58; Mo 1.84 12.24 -2.57; Mo -0.17 7.27 -2.53; Mo 2.67 7.45 -2.50; Mo 5.61 0.03 -2.38; Mo 0.76 9.84 -2.37; Al -1.96 13.06 -0.08; Al 0.95 1.70 -0.04; Al 0.91 11.50 -0.02; Al 0.98 8.12 -0.02; Al 3.79 6.50 -0.01; Sc 3.70 9.85 0.02; Sc 0.82 14.70 0.04; Al 3.79 3.31 0.04; Sc 0.91 4.90 0.07; N 0.10 0.03 0.36; N 0.19 9.80 0.41; N 2.77 8.01 0.55; N -0.18 12.91 0.59; N 2.74 1.81 0.59; N 2.98 4.91 0.61; N 2.68 11.63 0.62; N -0.07 6.68 0.62; N -0.07 3.14 0.65; Al 0.03 3.27 17.39; Al 2.78 1.72 17.42; Sc 2.95 4.95 17.43; Sc 0.09 9.70 17.44; Al 0.16 6.54 17.45; Al 2.94 8.13 17.46; Al -0.11 13.00 17.48; Al 2.75 11.46 17.51; Sc 5.60 0.07 17.53; N 3.68 9.83 17.68; N 0.67 14.70 17.70; N 0.89 4.88 17.91; N 1.01 1.83 17.94; N 3.90 3.18 18.06; N 4.08 6.69 18.24; N 0.94 11.48 18.26; N 1.23 7.96 18.27; N -1.92 12.96 18.31; Nb -0.89 4.79 19.87; Nb 0.41 14.61 19.95; Nb -1.74 9.70 20.00; Nb -0.65 12.08 20.01; Nb 2.83 7.20 20.05; Nb 1.12 2.17 20.06; Nb 1.11 9.69 20.06; Nb 0.01 7.31 20.09; Nb 3.95 2.34 20.11; Nb 1.80 4.73 20.13; Nb 2.13 12.13 20.14; Nb -2.44 14.46 20.30"}}, "run_times": ["r²SCAN+rVV10 relaxation of the film's bulk crystal in VASP (12 atoms): 1,844 s on 32 vCPUs (AMD EPYC).", "r²SCAN+rVV10, PBEsol, LDA, RPBE, TASK band edges of the film's bulk crystal in VASP (12 atoms): 82 s on 32 vCPUs (Intel Xeon).", "HSE06 band edges of the film's bulk crystal in VASP (12 atoms): 927 s on 32 vCPUs (AMD EPYC).", "r²SCAN+rVV10 Berry phases and PBEsol optical permittivity of the film's bulk crystal in VASP (12 atoms): 672 s on 32 vCPUs (AMD EPYC).", "r²SCAN+rVV10 relaxation of an electrode's bulk crystal in VASP (2 atoms): 164 s on 16 vCPUs (AMD EPYC).", "search for an interface's structure with the learned potential PET-MAD, 4 runs (132 atoms): 572 to 781 s each on 32 vCPUs (AMD EPYC).", "first relaxation of a capacitor with the learned potential PET-MAD, 16 runs (168 to 204 atoms): 14 to 27 s each on 8 vCPUs (AMD EPYC, Intel Xeon).", "r²SCAN+rVV10 relaxation of a capacitor in VASP, with steps from PET-MAD, 17 runs (168 to 204 atoms): 2,495 to 12,491 s each on 32 vCPUs (AMD EPYC, Intel Xeon).", "r²SCAN+rVV10 single point of a capacitor in VASP, with Bader charges by critic2, 3 runs (204 atoms): 1,353 to 1,699 s each on 32 vCPUs (AMD EPYC, Intel Xeon).", "PBEsol, LDA, RPBE single points of a capacitor in VASP, 3 runs (204 atoms): 2,003 to 3,182 s each on 32 vCPUs (AMD EPYC, Intel Xeon).", "PBEsol single point of a capacitor in VASP, 3 runs (204 atoms): 1,101 to 1,573 s each on 32 vCPUs (AMD EPYC, Intel Xeon).", "r²SCAN+rVV10 single point of a capacitor with spin in VASP, 3 runs (204 atoms): 2,960 to 4,618 s each on 32 vCPUs (Intel Xeon).", "TASK single point of a capacitor in VASP, 3 runs (204 atoms): 1,827 to 3,376 s each on 32 vCPUs (AMD EPYC, Intel Xeon).", "r²SCAN+rVV10 band edges and Berry phase of a crystal that repeats the film's middle in VASP, 3 runs (12 atoms): 87 to 150 s each on 32 vCPUs (AMD EPYC)."]}